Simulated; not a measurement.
{"formula": "Cr", "space_group": "Im-3m", "property": "relaxed structure and ground state", "method": {"name": "r²SCAN+D4", "program": "dft", "in_general": "The crystal is relaxed with density functional theory in a plane-wave PAW code, using r²SCAN+D4, with spin. That is r²SCAN, a meta-GGA functional, with the D4 correction for dispersion forces. DFT starts from a learned potential's guess (PET-MAD or PET-OMat) where that lies near the starting structure, and from the starting structure too where the guess goes far. A few collinear magnetic orders are tried wherever a moment survives, and the relaxation keeps the starting symmetry unless such an order lowers it. All this is at 0 K, for perfectly ordered crystals, without zero-point energy, spin–orbit coupling or a Hubbard U. D4 adds an attraction between pairs of atoms, whose strength goes by their elements, their numbers of neighbours and their estimated charges, and a term for triples. For many elements the pairs' strength can change abruptly with the number of neighbours, which put steps of up to 40 meV per atom in the energies of their measured crystals as we scaled the cells. Such steps turned up with Be, Na, Mg, K, Ca, Cr, Mn, Fe, Co, Ni, Rb, Sr, Tc, Ru, Pd, In, Sn, Cs, Ba, Eu, Re, Os, Tl and Pb, though seldom with some of them. Smaller ones, of up to about 7 meV per atom, also turned up with some of the other elements, most often Mo and W.", "caveats": ["In our tests, without D4, r²SCAN made most magnetic metals' net moments too large, a few by over half. A weak moment can be several times too large, and even a large one may not be real."]}, "notes": ["In our tests, without D4, r²SCAN made most magnetic metals' net moments too large, a few by over half. A weak moment can be several times too large, and even a large one may not be real.", "The dispersion term of r²SCAN+D4 can change abruptly with an atom's number of neighbours. As we scaled measured crystals' cells, this put steps of up to 41 meV per atom in the energies of some with Cr. We didn't check this crystal or its elements' references for such a step. One could make its cell and energy wrong."], "values": {"volume_Å3_per_atom": 12.81, "density_g_per_cm3": 6.74, "formation_energy_eV_per_atom": 0.0, "band_gap_eV": 0.0, "magnetic_order": "antiferromagnetic", "net_spin_moment_μB_per_formula_unit": 0.0, "largest_atomic_spin_moment_μB": 2.46}, "structure": {"cell": {"a": 2.948}, "sites": [["Cr", "2a", 0, 0, 0]], "relaxed_in": "r²SCAN+D4", "starting_structure": "a measured one from the Crystallography Open Database", "before_relaxation": {"space_group": "Im-3m", "cell": {"a": 2.884}, "sites": [["Cr", "2a", 0, 0, 0]]}}, "measured": ["Measured at an unlisted temperature: a = 2.884 Å (National Bureau of Standards (U.S.), Circular 539, 5, 1955; COD 5000220). The relaxed volume is 6.8% larger."], "notes_on_the_results": {"notes": ["Relaxed Cr: space group Im-3m, 1 atom in the primitive cell, 12.81 Å³ per atom, 6.74 g/cm³", "Neighbours: Cr has 14 Cr (8 at 2.55 and 6 at 2.95 Å).", "Formation energy: 0.000 eV per atom, from antiferromagnetic bcc Cr (space group Im-3m).", "Magnetism: antiferromagnetic, with no net moment. Spins are opposed in all of the Cr–Cr pairs at 2.55 Å and in none at 2.95 Å. The spins form alternating (100) layers, 1.5 Å apart. The moments within atomic spheres, whose radii are about 0.4 of each atom's shortest bond and so grow with it, are Cr ±2.46 μB.", "This is the lowest state found from 13 collinear starts. On one structure close to the final one, rougher runs with fewer k-points give the states these energies in meV per Cr, by the share of Cr–Cr pairs that are opposed: this order (all at 2.55 Å), −394; no moments, 0. With each relaxed and with the full k-points, this state lies 243 meV per Cr below the state without moments.", "Band gap (r²SCAN+D4): none, as the valence and conduction bands overlap, by at least 0.59 eV. The density of states at the Fermi level, averaged over about 0.1 eV, is 0.12 per eV per atom."]}, "run_times": {"this_calculation": ["r²SCAN+D4 single point, 17 runs: from 1 s (1 atom, 17×17×17 k-mesh, light settings) to 29 s (4 atoms, 2,000 k-points, spin-polarised, light settings) on 4 vCPUs, summing to 1.9 min.", "r²SCAN+D4 relaxation, 5 runs: from 5 s (1 atom, 20×20×20 k-mesh, 4 steps) to 21 s (2 atoms, 8,788 k-points, spin-polarised, 5 steps) on 4 vCPUs, summing to 47 s.", "r²SCAN+D4 single point with band energies, 3 runs (2 atoms, 8,788 k-points, spin-polarised): from 6 s (bands at 288 k-points) to 8 s (bands at 819 k-points) on 4 vCPUs, summing to 21 s.", "Together these used 12 vCPU-minutes."]}}